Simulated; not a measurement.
{"formula": "Ge8Se7S", "space_group": "P-1", "property": "large polarons", "method": {"name": "r²SCAN+rVV10, by Fröhlich's model and Feynman's solution of it, from the band masses, the Born charges and the vibrations at Γ, with the response to a field in r²SCAN", "program": "dft", "known_error": "In our tests on six simple semiconductors and halides, the electrons' coupling lay within 20% of the value that follows from measurements in five (listed by Devreese, arXiv:cond-mat/0004497) and was half of it in CuCl (whose measured phonon we took from memory), and holes, edges of d or f bands and compounds of Pb, Bi or Po weren't tested."}, "notes": ["Spin–orbit coupling is left out. Where the edge is made of the p, d or f levels of Se, it can change a mass severalfold, and the other values change with the mass.", "Masses are in electron masses, at the polar phonons' energy from each band edge, and α is the Fröhlich coupling. The model leaves out short-range forces, which can trap a carrier whatever its α."], "caution": "Some of these results are doubtful; see the notes after them.", "values": {"electron_frohlich_coupling": 0.425, "electron_polaron_binding_meV": 11, "electron_polaron_mass_m_e": 0.3, "hole_frohlich_coupling": 0.708, "hole_polaron_binding_meV": 19, "hole_polaron_mass_m_e": 1.3, "mean_longitudinal_polar_phonon_meV": 27}, "structure": {"cell": {"a": 8.805, "b": 8.805, "c": 11.539, "alpha": 73.81, "beta": 73.65, "gamma": 62.17}, "sites": [["Ge", "2i", 0.088, 0.2162, 0.1227], ["Ge", "2i", 0.0898, 0.4721, 0.6256], ["Ge", "2i", 0.1533, 0.0244, 0.8768], ["Ge", "2i", 0.1587, 0.7781, 0.3762], ["Ge", "2i", 0.3332, 0.7267, 0.6297], ["Ge", "2i", 0.3495, 0.4641, 0.1214], ["Ge", "2i", 0.4004, 0.2845, 0.8785], ["Ge", "2i", 0.409, 0.0274, 0.3754], ["Se", "2i", 0.0305, 0.5211, 0.1459], ["Se", "2i", 0.1023, 0.0964, 0.3512], ["Se", "2i", 0.1471, 0.1537, 0.6481], ["Se", "2i", 0.2808, 0.7701, 0.1469], ["Se", "2i", 0.358, 0.3437, 0.3496], ["Se", "2i", 0.3936, 0.4076, 0.6505], ["Se", "2i", 0.4698, 0.9778, 0.8529], ["S", "2i", 0.2156, 0.7361, 0.8467]], "relaxed_in": "r²SCAN+rVV10", "starting_structure": "an ordered model of a disordered alloy, made by putting other elements into a structure from the Materials Project or the Crystallography Open Database and relaxing it with the learned potential PET-OMat"}, "ground_state": {"method": "r²SCAN+rVV10", "program": "dft", "energy_above_hull_meV_per_atom": 30, "magnetic_order": "none"}, "notes_on_the_results": {"notes": ["ε∞ is 12.39 and ε₀ is 18.9, and 1/ε∞ − 1/ε₀, as a mean over directions, is 0.0277. The longitudinal polar modes that screen most lie between 22 and 35 meV.", "Electrons: the conductivity mass is 0.26, and α uses ⟨√m⟩² = 0.45. Summed over the polar modes, α is 0.43, and with a mean phonon of 27 meV the length √(ħ/2mω) is 17.8 Å. The polaron is bound by 11.4 meV, and its mass is 0.30. With the band's anisotropy, the coupling is taken to add to the polaron's mass as α = 0.69 would in a round band. By direction and band, the masses run from about 0.093 to 1.9 or more, so one mass stands for them only roughly.", "Holes: the conductivity mass is 1.1, and α uses ⟨√m⟩² = 1.2. Summed over the polar modes, α is 0.71, and with a mean phonon of 27 meV the length √(ħ/2mω) is 10.7 Å. The polaron is bound by 19.2 meV, and its mass is 1.3. With the band's anisotropy, the coupling is taken to add to the polaron's mass as α = 0.79 would in a round band. By direction and band, the masses run from about 0.63 to 2.2 or more, so one mass stands for them only roughly.", "With so narrow a calculated gap, ε∞ and a light band's mass can be far off, and the polarons' values with them.", "The remaining notes are on the crystal's structure and ground state.", "At its size, the gap in r²SCAN+rVV10 is typically 20 to 40% too narrow, by our tests, and can be under half the real one."]}, "run_times": {"this_property": ["r²SCAN+rVV10 finite-difference Γ-point phonons with their ground state (32 atoms, 48 k-points): 52 min on 16 vCPUs (AMD EPYC).", "r²SCAN DFPT permittivity and Born charges with their ground state (32 atoms, 48 k-points, 100-point k-mesh for the density and further k-points of its own for the field's response): 9.8 min on 32 vCPUs (AMD EPYC).", "r²SCAN+rVV10 single point with band energies, 3 runs (32 atoms, 18 k-points): from 29 s (bands at 30 k-points) to 91 s (bands at 189 k-points) on 16 vCPUs (AMD EPYC), summing to 2.5 min.", "Together these used 20 vCPU-hours."]}}